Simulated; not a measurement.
{"formula": "MgHfMoO6", "space_group": "P4_2nm", "property": "infrared spectrum", "method": {"name": "r²SCAN, from the harmonic vibrations at Γ and the Born charges", "program": "dft", "known_error": "In our tests of r²SCAN on 200 measured infrared and Raman lines of 41 crystals, half of the frequencies were within 1.6% and nine in ten within 7%, soft ones worst, but no intensity was compared with a measurement."}, "notes": ["By symmetry, the optical modes are 3B1 + 9B2, seen in Raman spectra alone; 8A1 + 14E, seen in both Raman and infrared spectra; and 3A2, seen in neither.", "Only a few kinds of bond are examined in naming a mode's motion, so it may also stretch others.", "The lines are at their harmonic, transverse frequencies, and a negative one is imaginary. Stability away from Γ wasn't calculated. Intensities are areas, averaged over directions and for a mole of the formula as it's written. A relative one has the largest as 100, and is null where symmetry forbids the line. Brackets give the direction of the field that is absorbed. Only the main shares of the kinetic energy are given.", "The values leave out spin–orbit coupling.", "The remaining notes are on the crystal's structure and ground state.", "The gap in r²SCAN is typically 20 to 30% too narrow, by our tests."], "caution": "Some of these results are doubtful; see the notes after them.", "structure": {"cell": {"a": 4.736, "c": 9.207}, "sites": [["Mg", "2a", 0, 0, 0], ["Hf", "2a", 0, 0, 0.3319], ["Mo", "2a", 0, 0, 0.6672], ["O", "4c", 0.1904, 0.1904, 0.5139], ["O", "4c", 0.1921, 0.1921, 0.8217], ["O", "4c", 0.2119, 0.2119, 0.1702]], "relaxed_in": "r²SCAN", "starting_structure": "a calculated one from the Alexandria database"}, "values": {"infrared_active_lines": 22, "strongest_line_cm-1": 263, "its_intensity_km_per_mol": 3365, "total_intensity_km_per_mol": 14940, "highest_polar_longitudinal_frequency_cm-1": 850, "lines": [{"frequency_cm-1": -7, "symmetry": "E (⊥ c)", "relative_intensity": 0, "raman_active": true, "kinetic_energy": "Hf 70%, Mo 28%"}, {"frequency_cm-1": 128, "symmetry": "B1", "relative_intensity": null, "raman_active": true, "kinetic_energy": "O 100%"}, {"frequency_cm-1": 130, "symmetry": "B2", "relative_intensity": null, "raman_active": true, "kinetic_energy": "Hf 72%"}, {"frequency_cm-1": 142, "symmetry": "E (⊥ c)", "relative_intensity": 33, "raman_active": true, "kinetic_energy": "O 53%, Hf 31%"}, {"frequency_cm-1": 155, "symmetry": "E (⊥ c)", "relative_intensity": 4, "raman_active": true, "kinetic_energy": "Mg 35%, Mo 27%, Hf 24%"}, {"frequency_cm-1": 189, "symmetry": "A2", "relative_intensity": null, "raman_active": false, "kinetic_energy": "O 100%"}, {"frequency_cm-1": 219, "symmetry": "A1 (∥ c)", "relative_intensity": 43, "raman_active": true, "kinetic_energy": "Hf 50%, O 40%"}, {"frequency_cm-1": 221, "symmetry": "A2", "relative_intensity": null, "raman_active": false, "kinetic_energy": "O 100%"}, {"frequency_cm-1": 224, "symmetry": "E (⊥ c)", "relative_intensity": 2, "raman_active": true, "kinetic_energy": "O 58%, Mg 26%"}, {"frequency_cm-1": 242, "symmetry": "B2", "relative_intensity": null, "raman_active": true, "kinetic_energy": "Mo 58%, O 26%, Hf 16%"}, {"frequency_cm-1": 263, "symmetry": "E (⊥ c)", "relative_intensity": 100, "raman_active": true, "kinetic_energy": "O 64%, Mo 28%"}, {"frequency_cm-1": 292, "symmetry": "E (⊥ c)", "relative_intensity": 0, "raman_active": true, "kinetic_energy": "Mg 64%, Mo 18%, O 18%"}, {"frequency_cm-1": 298, "symmetry": "E (⊥ c)", "relative_intensity": 10, "raman_active": true, "kinetic_energy": "O 83%"}, {"frequency_cm-1": 319, "symmetry": "B1", "relative_intensity": null, "raman_active": true, "kinetic_energy": "O 100%"}, {"frequency_cm-1": 333, "symmetry": "A1 (∥ c)", "relative_intensity": 91, "raman_active": true, "kinetic_energy": "O 38%, Mo 35%, Mg 24%"}, {"frequency_cm-1": 336, "symmetry": "E (⊥ c)", "relative_intensity": 7, "raman_active": true, "kinetic_energy": "Mg 48%, Mo 25%, O 23%"}, {"frequency_cm-1": 359, "symmetry": "B2", "relative_intensity": null, "raman_active": true, "kinetic_energy": "Mg 76%, O 16%"}, {"frequency_cm-1": 380, "symmetry": "A1 (∥ c)", "relative_intensity": 1, "raman_active": true, "kinetic_energy": "Mg 67%, Mo 30%"}, {"frequency_cm-1": 399, "symmetry": "E (⊥ c)", "relative_intensity": 0, "raman_active": true, "kinetic_energy": "O 90%"}, {"frequency_cm-1": 406, "symmetry": "B1", "relative_intensity": null, "raman_active": true, "kinetic_energy": "O 100%"}, {"frequency_cm-1": 419, "symmetry": "B2", "relative_intensity": null, "raman_active": true, "kinetic_energy": "O 90%"}, {"frequency_cm-1": 423, "symmetry": "E (⊥ c)", "relative_intensity": 8, "raman_active": true, "kinetic_energy": "O 93%"}, {"frequency_cm-1": 433, "symmetry": "A2", "relative_intensity": null, "raman_active": false, "kinetic_energy": "O 100%"}, {"frequency_cm-1": 453, "symmetry": "E (⊥ c)", "relative_intensity": 23, "raman_active": true, "kinetic_energy": "O 93%"}, {"frequency_cm-1": 462, "symmetry": "A1 (∥ c)", "relative_intensity": 2, "raman_active": true, "kinetic_energy": "O 98%"}, {"frequency_cm-1": 502, "symmetry": "E (⊥ c)", "relative_intensity": 36, "raman_active": true, "kinetic_energy": "O 89%", "motion": "stretches Mo–O"}, {"frequency_cm-1": 526, "symmetry": "B2", "relative_intensity": null, "raman_active": true, "kinetic_energy": "O 90%"}, {"frequency_cm-1": 527, "symmetry": "E (⊥ c)", "relative_intensity": 63, "raman_active": true, "kinetic_energy": "O 99%", "motion": "stretches Mo–O"}, {"frequency_cm-1": 535, "symmetry": "A1 (∥ c)", "relative_intensity": 2, "raman_active": true, "kinetic_energy": "O 99%"}, {"frequency_cm-1": 586, "symmetry": "E (⊥ c)", "relative_intensity": 6, "raman_active": true, "kinetic_energy": "O 95%", "motion": "stretches Mo–O"}, {"frequency_cm-1": 586, "symmetry": "B2", "relative_intensity": null, "raman_active": true, "kinetic_energy": "O 97%"}, {"frequency_cm-1": 614, "symmetry": "A1 (∥ c)", "relative_intensity": 0, "raman_active": true, "kinetic_energy": "O 99%", "motion": "stretches Mo–O"}, {"frequency_cm-1": 647, "symmetry": "B2", "relative_intensity": null, "raman_active": true, "kinetic_energy": "O 93%"}, {"frequency_cm-1": 670, "symmetry": "A1 (∥ c)", "relative_intensity": 10, "raman_active": true, "kinetic_energy": "O 99%"}, {"frequency_cm-1": 764, "symmetry": "B2", "relative_intensity": null, "raman_active": true, "kinetic_energy": "O 84%", "motion": "stretches Mo–O"}, {"frequency_cm-1": 836, "symmetry": "A1 (∥ c)", "relative_intensity": 2, "raman_active": true, "kinetic_energy": "O 100%", "motion": "stretches Mo–O"}, {"frequency_cm-1": 855, "symmetry": "B2", "relative_intensity": null, "raman_active": true, "kinetic_energy": "O 98%", "motion": "stretches Mo–O"}]}, "ground_state": {"method": "r²SCAN", "program": "dft", "energy_above_hull_meV_per_atom": 98, "magnetic_order": "none"}, "notes_on_the_results": {"notes": ["The second strongest line, at 333 cm⁻¹, is 91% as strong as the strongest, so a small error could make them change places.", "The Born charges, as means over directions and each element's atoms, are 2.47 for Mg, 6.19 for Hf, 7.99 for Mo and −2.77 for O. A line's dipole needn't follow from the mean Born charges, since their principal values run from −5.53 to −1.25 for O.", "The lowest vibration at Γ, at 7i cm⁻¹, is too near zero to tell whether the crystal would distort."]}, "run_times": {"this_property": ["r²SCAN DFPT Γ-point phonons, permittivity and Born charges with their ground state (18 atoms, 64 k-points, further k-points of its own for the field's response): 77 s on 16 vCPUs (Intel Xeon).", "r²SCAN DFPT Γ-point phonons with their ground state (18 atoms, 294 k-points): 3.0 min on 16 vCPUs (AMD EPYC).", "Together these used 69 vCPU-minutes."]}}